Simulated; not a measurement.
{"formula": "Sr3P2", "space_group": "I-42d", "property": "band gap under pressure", "method": {"name": "r²SCAN+rVV10, from cells of slightly less and more volume with the shape and atoms relaxed, at 0 K", "program": "dft", "known_error": "In our tests of r²SCAN on nine mostly stiff crystals without moments, the gap's dE/d ln V was on average 1.0 eV from the measured one and its dE/dP 7 meV per GPa, though a soft crystal's error per GPa can be many times that."}, "caution": "The crystal's structure or ground state is in some doubt; see the notes after the results.", "values": {"gap_slope_with_pressure_meV_per_GPa": -51.5, "gap_slope_with_log_volume_eV": 1.94, "least_direct_gap_slope_with_log_volume_eV": null, "hydrostatic_bulk_modulus_GPa": 37.6}, "structure": {"cell": {"a": 9.299, "c": 27.779}, "sites": [["Sr", "16e", 0.0616, 0.1889, 0.065], ["Sr", "16e", 0.0688, 0.1913, 0.3902], ["Sr", "16e", 0.0818, 0.1624, 0.7313], ["P", "8c", 0, 0, 0.1633], ["P", "8d", 0.379, 0.25, 0.125], ["P", "16e", 0.1469, 0.2393, 0.2875]], "relaxed_in": "r²SCAN+rVV10", "starting_structure": "a calculated one from the Materials Project"}, "ground_state": {"method": "r²SCAN+rVV10", "program": "dft", "energy_above_hull_meV_per_atom": 0, "band_gap_eV": 0.3, "magnetic_order": "none"}, "notes_on_the_results": {"notes": ["With 1% less and more volume (steps of 0.01 in ln V), and the shape and atoms relaxed, the pressure changes by +0.38 and −0.37 GPa, which is a bulk modulus of 37.6 GPa. Each 1% of volume changes a by 0.35% and c by 0.31%.", "The r²SCAN+rVV10 gap changes by −20 meV when squeezed and by +19 meV when stretched, so dE/d ln V is 1.94 eV and dE/dP is −51.5 meV per GPa.", "The least direct gap is given no slope, since the cell folds the bands of a smaller one.", "The remaining notes are on the crystal's structure and ground state.", "An estimate puts this formula's other structure higher. It rests on a stored DFT result in the DFT code's r²SCAN, shifted by a fit to the scale of the DFT code's r²SCAN+rVV10. Only the shift depends on a structure that a learned potential relaxed.", "In r²SCAN+rVV10, a gap as narrow as this crystal's is often half the real one, or less."]}, "run_times": {"this_property": ["r²SCAN+rVV10 relaxation in a fixed cell, 5 runs (40 atoms, 32 k-points): from 26 s (1 step) to 55 s (4 steps) on 16 vCPUs (AMD EPYC), summing to 3.6 min.", "r²SCAN+rVV10 single point with band energies, 3 runs (40 atoms, 32 k-points, bands at 14 k-points): 34 to 35 s each on 16 vCPUs (AMD EPYC), summing to 1.7 min.", "Together these used 85 vCPU-minutes."]}}